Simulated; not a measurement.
{"formula": "CaMgPd6", "space_group": "P4/mmm", "property": "Bader charges", "method": {"name": "r²SCAN, with Bader's analysis of the density", "program": "our DFT code", "known_error": "In our tests on over 100 crystals, our DFT code's and VASP's mean charges of an element differed by 0.01 e in the median, and by about 0.3 e at most, in perchlorates, where our DFT code's match a calculation with all the electrons."}, "notes": ["A Bader charge is not an oxidation state: in a salt it's usually smaller, and in an alloy it also counts how the atoms share the space.", "Our own script averages the atoms' charges, and gives any maximum of the density on a bond between two like atoms of a non-metal or metalloid to those atoms.", "Electrons between the atoms, as in an electride, count as an atom's unless the density has a maximum there."], "values": {"mean_charges_e": {"Ca": 1.33, "Mg": 1.62, "Pd": -0.49}, "mean_basin_volumes_Å3": {"Ca": 11.3, "Mg": 5.4, "Pd": 18.7}}, "structure": {"cell": {"a": 4.014, "c": 8.014}, "sites": [["Ca", "1a", 0, 0, 0], ["Mg", "1b", 0, 0, 0.5], ["Pd", "1c", 0.5, 0.5, 0], ["Pd", "1d", 0.5, 0.5, 0.5], ["Pd", "4i", 0, 0.5, 0.2637]], "relaxed_in": "r²SCAN", "starting_structure": "a calculated one from the Alexandria database"}, "ground_state": {"method": "r²SCAN", "program": "our DFT code", "energy_above_hull_meV_per_atom": 34, "magnetic_order": "none"}, "run_times": {"this_property": ["Our DFT code, r²SCAN single point with Bader charges (8 atoms, 648 k-points): 20 s on 4 vCPUs (AMD EPYC)."]}}